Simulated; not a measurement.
{"formula": "NiPt5Zn2", "space_group": "Pbam", "property": "Bader charges", "method": {"name": "r²SCAN, with Bader's analysis of the density", "program": "our DFT code", "known_error": "In our tests on over 100 crystals, our DFT code's and VASP's mean charges of an element differed by 0.01 e in the median, and by about 0.3 e at most, in perchlorates, where our DFT code's match a calculation with all the electrons."}, "notes": ["Sites are numbered by element in the order of the structure's list, and are given only where an element's atoms differ by 0.05 e or more.", "A Bader charge is not an oxidation state: in a salt it's usually smaller, and in an alloy it also counts how the atoms share the space.", "Our own script averages the atoms' charges, and gives any maximum of the density on a bond between two like atoms of a non-metal or metalloid to those atoms.", "Electrons between the atoms, as in an electride, count as an atom's unless the density has a maximum there.", "The values leave out spin–orbit coupling.", "The remaining notes are on the crystal's structure and ground state.", "r²SCAN can give a metal moments that are too large, or that the real one lacks, and can choose the wrong order."], "values": {"mean_charges_e": {"Ni": 0.41, "Pt": -0.39, "Zn": 0.77}, "charges_of_unlike_sites_e": {"Pt1": -0.4, "Pt2": -0.36, "Pt3": -0.41}, "mean_basin_volumes_Å3": {"Ni": 10.3, "Pt": 16.8, "Zn": 9.7}}, "structure": {"cell": {"a": 5.413, "b": 10.799, "c": 3.9}, "sites": [["Ni", "2a", 0, 0, 0], ["Pt", "2c", 0, 0.5, 0], ["Pt", "4g", 0.0307, 0.2426, 0], ["Pt", "4h", 0.2242, 0.884, 0.5], ["Zn", "4h", 0.227, 0.628, 0.5]], "relaxed_in": "r²SCAN", "starting_structure": "a calculated one from the Alexandria database"}, "ground_state": {"method": "r²SCAN", "program": "our DFT code", "energy_above_hull_meV_per_atom": 21, "magnetic_order": "antiferromagnetic"}, "run_times": {"this_property": ["Our DFT code, r²SCAN single point with Bader charges (32 atoms, 220 k-points, spin-polarised): 5.8 min on 16 vCPUs (Intel Xeon)."]}}